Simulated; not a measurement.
{"formula": "HfZr2Pt2", "space_group": "P4/mbm", "property": "optical response and colour of a metal", "method": {"name": "r²SCAN", "program": "dft", "known_error": "In our tests on 21 metals, its reflectance near 633 nm missed the measured one by 4 percentage points in the median, but by 19 to 28 in copper, TiN and AuAl₂, and in an earlier test by 38 in VN."}, "notes": ["The spectrum is that of independent particles, without local fields or spin–orbit coupling. The free electrons' damping isn't calculated, but taken as 0.1 eV. The transitions between bands are smeared by 0.1 eV, and their lifetimes, which would smooth peaks and dips, are left out.", "A reflectance is a flat surface's at normal incidence, and the colour is that of its mirror reflection in daylight. They and ε are means over polarisations. The film is free-standing and has that mean ε, and the sunlight is AM1.5G. The sphere is far smaller than the wavelength, and a value for a range is a mean over photon energy.", "The lowest plasmon is taken as the first energy at which ε₁ rises through zero with an ε₂ under 2, or under 5 if that zero is sharp. The strongest peak of energy loss can lie far higher. Over 8 eV ε₁ often grazes zero, so the plasmon can be many eV wide, and another zero could have counted. Its energy hasn't been tested against measurement."], "structure": {"cell": {"a": 7.555, "c": 3.459}, "sites": [["Hf", "2a", 0, 0, 0], ["Zr", "4h", 0.1694, 0.6694, 0.5], ["Pt", "4g", 0.3686, 0.8686, 0]], "relaxed_in": "r²SCAN", "starting_structure": "a calculated one from the Open Quantum Materials Database"}, "values": {"unscreened_plasma_energy_of_free_electrons_eV": 2.93, "least_unscreened_plasma_energy_over_polarisations_eV": 2.35, "polarisation_of_plasmon_and_onset": "along c", "lowest_plasmon_eV": 14.49, "interband_onset_eV": null, "reflectance_percent": {"450 nm": 46, "550 nm": 57, "633 nm": 60, "650 nm": 60}, "permittivity_at_633_nm": {"ε1": -4.7, "ε2": 22}, "interband_ε2": {"0.5 eV": 81, "0.75 eV": 57, "1 eV": 44, "1.25 eV": 41, "1.5 eV": 31, "2 eV": 22, "3 eV": 11, "5 eV": 9.9}, "plasmonic_quality_−ε1/ε2_at_633_nm": 0.21, "colour_CIELAB": {"L*": 80, "a*": -1, "b*": 10, "C*": 10}, "sunlight_absorbed_by_an_opaque_piece_percent": 40, "daylight_through_a_10_nm_film_percent": 24, "width_of_hyperbolic_range_eV": 0.0, "absorption_of_a_small_sphere_in_water_um2_per_um3": {"400 to 700 nm": 17, "700 to 1350 nm": 4.0}, "mean_interband_ε2_from_800_to_2500_nm": 49}, "ground_state": {"method": "r²SCAN", "program": "dft", "energy_above_hull_meV_per_atom": 69, "magnetic_order": "none"}, "notes_on_the_results": {"notes": ["The free electrons' plasma energy is 2.93 eV (2.4 across c and 3.8 along c). The plasmon is given for light polarised along c, where the crystal conducts best. That polarisation's ε₁ first rises through zero at 3.17 eV, but with an ε₂ of 8.5 that is too damped to count as a plasmon. The lowest zero that is sharp, or has little loss, is the plasmon at 14.49 eV.", "Up to 8 eV, the mean ε₂ of the transitions between bands has a local peak of 14 at 4.5 eV. For light polarised along c, the ε₂ of the transitions between bands is already over 1 at 0.3 eV, the lowest energy that is looked at, so no onset is given. A clear window, in which it stays under 1 just above the plasmon, is looked for only where the plasmon lies under 5 eV.", "At 633 nm, depending on the polarisation, it reflects 59% across c and 61% along c, a contrast of 3 points by the unrounded values.", "The absorption of a small sphere of it in water has no strong, clear peak between 0.5 and 5 eV, but rises to 54 μm² per μm³ by 5 eV. The sphere's plasmon needs ε₁ near −3.5 and a small ε₂.", "From 0.3 eV, the lowest energy that is looked at, to 1.46 eV, ε₁ is negative for one polarisation and positive for another, and that is the widest of several such stretches. But to count as hyperbolic it has to be larger in size than ε₂ in both, and no such range is 0.05 eV wide. Within that stretch it comes nearest at 0.44 eV, where ε is 24 + 75i across c and −48 + 134i along c."]}, "run_times": {"this_property": ["r²SCAN single point with independent-particle optics (10 atoms, 288 k-points, 144-point k-mesh for the optics, 196 bands, k·p interpolation between the k-points): 2.3 min on 4 vCPUs (Intel Xeon)."]}}